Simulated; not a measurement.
{"formula": "La4Pd3Ga", "space_group": "Pmm2", "property": "electric field gradients and quadrupole couplings", "method": {"name": "r²SCAN", "program": "our DFT code", "known_error": "In our tests on 74 crystals, 83 quadrupole couplings of various elements lay typically 10% from the measured ones, and within 25% four times in five, though small ones can be far off."}, "notes": ["The gradients are for atoms at rest. Vzz is the tensor's principal value of largest size. A coupling is the size of eQVzz/h, for the isotope's tabulated quadrupole moment Q (Stone, IAEA, INDC(NDS)-0833, 2021). A site's number counts its element's sites in the structure's order."], "caution": "Some of these results are doubtful; see the notes after them.", "values": {"sites": {"La1": {"Vzz_1e21_V_per_m2": -4.87, "asymmetry": 0.72, "isotope": "139La", "quadrupole_coupling_size_MHz": 24.3, "highest_NQR_line_MHz": 4.91}, "La2": {"Vzz_1e21_V_per_m2": 2.24, "asymmetry": 0.88, "isotope": "139La", "quadrupole_coupling_size_MHz": 11.2, "highest_NQR_line_MHz": 2.2}, "La3": {"Vzz_1e21_V_per_m2": 2.09, "asymmetry": 0.27, "isotope": "139La", "quadrupole_coupling_size_MHz": 10.4, "highest_NQR_line_MHz": 2.21}, "La4": {"Vzz_1e21_V_per_m2": -2.41, "asymmetry": 0.15, "isotope": "139La", "quadrupole_coupling_size_MHz": 12.0, "highest_NQR_line_MHz": 2.56}, "Pd1": {"Vzz_1e21_V_per_m2": 4.51, "asymmetry": 0.47, "isotope": "105Pd", "quadrupole_coupling_size_MHz": 72.0, "highest_NQR_line_MHz": 20.8}, "Pd2": {"Vzz_1e21_V_per_m2": -4.73, "asymmetry": 0.99, "isotope": "105Pd", "quadrupole_coupling_size_MHz": 75.5, "highest_NQR_line_MHz": 20.0}, "Pd3": {"Vzz_1e21_V_per_m2": 11.4, "asymmetry": 0.03, "isotope": "105Pd", "quadrupole_coupling_size_MHz": 182, "highest_NQR_line_MHz": 54.7}, "Ga": {"Vzz_1e21_V_per_m2": -3.64, "asymmetry": 0.99, "isotope": "69Ga", "quadrupole_coupling_size_MHz": 15.0, "highest_NQR_line_MHz": 8.66}}}, "structure": {"cell": {"a": 4.011, "b": 4.617, "c": 11.354}, "sites": [["La", "1a", 0, 0, 0], ["La", "1b", 0, 0.5, 0.2822], ["La", "1c", 0.5, 0, 0.5081], ["La", "1d", 0.5, 0.5, 0.7692], ["Pd", "1a", 0, 0, 0.7223], ["Pd", "1b", 0, 0.5, 0.553], ["Pd", "1c", 0.5, 0, 0.2163], ["Ga", "1d", 0.5, 0.5, 0.0647]], "relaxed_in": "r²SCAN", "starting_structure": "a calculated one from the Alexandria database"}, "ground_state": {"method": "r²SCAN", "program": "our DFT code", "energy_above_hull_meV_per_atom": 26, "magnetic_order": "none"}, "notes_on_the_results": {"notes": ["By Löwdin's projections, Ga's p orbital along the axis of Vzz holds 0.87 electrons, and the two across it 0.75 each on average. These counts move charge from anions to cations, so they compare only between sites with like neighbours, and to about 0.03 electron. In our tests an imbalance of under 0.2 electron followed the gradient poorly.", "The gradient at Pd1, Pd2 and Pd3 is what is left of large parts that cancel. In our repeats of gradients over 0.3 × 10²¹ V/m² that passed our other checks, our DFT code's and VASP's sizes differed by over a quarter at 3 of 36 sites of Pd and 12 of 55 of Pt.", "At La1, La2, La3, La4, Pd1, Pd2 and Pd3, a coarser mesh of k-points may change the gradient by up to a quarter, or by 0.04 × 10²¹ V/m² where it is small.", "Where the asymmetry is near 1, Vzz's sign and axis say little."]}, "run_times": {"this_property": ["Our DFT code, r²SCAN single point with electric field gradients, 2 runs (8 atoms): 26 s (880 k-points) and 55 s (1,800 k-points) on 16 vCPUs (AMD EPYC).", "Our DFT code, r²SCAN single point (8 atoms, 432 k-points): 78 s on 4 vCPUs (AMD EPYC).", "Together these used 27 vCPU-minutes."]}}